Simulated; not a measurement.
{"formula": "Ba4YCo3O12", "space_group": "Cm", "property": "refractive index and optical absorption", "method": {"name": "r²SCAN+U by independent particles, moved to HSE06's gap, without excitons, local fields, phonons or spin–orbit coupling", "program": "dft", "known_error": "We have no test on magnets, and in our tests on 54 other crystals with direct gaps over 1.2 eV, it missed the refractive index measured below the gap by 3% on average."}, "notes": ["HSE06 can hold up moments and open a false gap in a compound that is really a metal, as many with one d electron or a mixed valence are.", "The onsets share the error of HSE06's gap. In our tests on 44 magnetic insulators of 3d metals, HSE06 missed the measured gap, mostly an edge of absorption, by 0.7 eV on average, and was usually too wide.", "Coordinates of k are in the reciprocal axes of the conventional cell.", "The remaining notes are on the crystal's structure and ground state.", "In our tests on oxides, the gap in r²SCAN with a U missed measured ones by 0.5 eV on average, and was about as often too wide as too narrow.", "r²SCAN+U can choose the wrong magnetic order, or give one to a crystal that really has none.", "With a U, an order of the d orbitals can distort a crystal far more than it really does."], "caution": "Some of these results are doubtful; see the notes after them.", "structure": {"cell": {"a": 9.969, "b": 5.758, "c": 10.035, "beta": 109.79}, "sites": [["Ba", "2a", 0, 0, 0], ["Ba", "2a", 0.1554, 0, 0.4587], ["Ba", "2a", 0.4137, 0, 0.2347], ["Ba", "2a", 0.5704, 0, 0.7125], ["Y", "2a", 0.2857, 0, 0.8535], ["Co", "2a", 0.6985, 0, 0.0882], ["Co", "2a", 0.7864, 0, 0.349], ["Co", "2a", 0.8696, 0, 0.6114], ["O", "2a", 0.054, 0, 0.7123], ["O", "2a", 0.5067, 0, 0.9852], ["O", "2a", 0.6845, 0, 0.4791], ["O", "2a", 0.8906, 0, 0.2228], ["O", "4b", 0.1727, 0.2833, 0.2257], ["O", "4b", 0.2375, 0.2678, 0.9823], ["O", "4b", 0.3258, 0.2677, 0.7125], ["O", "4b", 0.3982, 0.2831, 0.4755]], "relaxed_in": "r²SCAN+U (U = 2.3 eV on Co)", "starting_structure": "a guess, made by putting other elements into another crystal's structure, and relaxing or resizing it with learned potentials"}, "values": {"refractive_index_at_long_wavelengths": 2.44, "electronic_permittivity": 5.94, "refractive_index_at_589_nm": 2.72, "refractive_index_at_589_nm_by_polarisation": {"along b": 2.6, "at 14° from c": 2.71, "at 34° from a": 2.84}, "birefringence_at_long_wavelengths": 0.176, "birefringence_at_589_nm": 0.236, "abbe_number": null, "onset_of_direct_absorption_at_1_per_μm_eV": 1.73, "onset_above_band_gap_eV": 0.09, "onset_of_direct_absorption_at_10_per_μm_eV": 2.33, "direct_absorption_at_589_nm_per_μm": 4.8, "efficiency_of_an_ideal_solar_cell_0.5_μm_thick_by_direct_absorption_percent": 26.4}, "ground_state": {"method": "r²SCAN+U", "program": "dft", "energy_above_hull_meV_per_atom": 19, "magnetic_order": "ferromagnetic"}, "notes_on_the_results": {"notes": ["Every transition is moved up by 1.23 eV, which makes the least direct gap 1.73 eV, as in HSE06. The band gap in HSE06 is 1.64 eV, and without phonons nothing is absorbed between the two.", "The transition across r²SCAN+U's least direct gap, at the zone-boundary point k = (0.5, 0.5, 0), is forbidden or nearly so: its Kane energy 2|p|²/m is under 0.01 eV. No transition at that point up to 3.0 eV higher has a mean Kane energy of 1 eV.", "The polarisations' onsets lie close together: their spread, from where one reaches 1 per μm to where all do, is 0.03 eV.", "Up to 9 eV, the mean ε₂, smoothed, has peaks of 4.0 at 3.4 eV, 5.2 at 5.0 eV and 4.5 at 5.7 eV.", "Light of 589 nm lies above the direct gap, so the index there is the real part of a complex one, which we haven't tested and which can change fast with the wavelength. The mean index rises by 0.0323 from 656 to 486 nm, for an Abbe number of 53.4, which doesn't count, since the crystal absorbs at or near those wavelengths.", "Sunlight (AM1.5G) offers 24.4 mA/cm² above the band gap of 1.64 eV, of which a film 500 nm thick on a mirror, with no reflection at its front, absorbs 21.4 by direct transitions. With only the radiative loss of a perfect absorber with that gap, a film's efficiency would be 26.4%. That is as uncertain as the absorption near the edge.", "The shift exceeds the gap that it corrects, so the strength of the absorption near the edge is uncertain. Where that absorption is strong, the index is uncertain too, even at long wavelengths. In a magnet one shift for all transitions is crude, and those within an ion's own shell, which colour many such crystals, are missing.", "The remaining notes are on the crystal's structure and ground state.", "The crystal's relaxation began in space group C2/m with 20 atoms in the primitive cell, and didn't keep that symmetry."]}, "run_times": {"this_property": ["HSE06 single point with band energies (20 atoms, 32 k-points, bands at 7 k-points, spin-polarised): 3.7 min on 16 vCPUs (AMD EPYC).", "r²SCAN+U single point with independent-particle optics, 2 runs (20 atoms, 168 k-points, spin-polarised): 4.8 min (1 k-point for the optics, 66 empty bands) and 59 min (99 empty bands) on 16 vCPUs (AMD EPYC).", "Together these used 18 vCPU-hours."]}}